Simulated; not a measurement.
{"formula": "SrCuW2O8", "space_group": "P-1", "property": "electric field gradients and quadrupole couplings", "method": {"name": "r²SCAN+U (U = 3 eV on Cu and 3 eV on W)", "program": "dft", "known_error": "In our tests on 74 crystals, none a known magnet or with a U, 83 quadrupole couplings lay typically 10% from the measured ones, but small ones can be far off, and in four salts with nearly degenerate d orbitals Fe's Mössbauer splittings were mostly 1.6 to 3 times too large."}, "notes": ["The gradients are for atoms at rest. Vzz is the tensor's principal value of largest size. A coupling is the size of eQVzz/h, for the isotope's tabulated quadrupole moment Q (Stone, IAEA, INDC(NDS)-0833, 2021). A site's number counts its element's sites in the structure's order.", "Spin–orbit coupling is left out, which can move the gradients at and beside W. In our tests it moved some heavy elements' by next to nothing, and Bi's in Bi₂Se₃ by over half.", "We haven't compared a gradient at W with measurement, so the known error doesn't cover it.", "The gradients are those of the magnetic state, whose order, uneven filling of the orbitals or slight distortion can give a site a gradient or an asymmetry that the structure's symmetry forbids. Where it makes a site's atoms differ, the largest is given. An NQR line leaves out the hyperfine field of that order, which would split it.", "The remaining notes are on the crystal's structure and ground state.", "In our tests on ten oxides and oxychlorides of divalent Cu, the gap in r²SCAN with a U missed measured ones by 0.4 eV on average, and was from 1.0 too narrow to 0.4 too wide.", "r²SCAN+U can choose the wrong magnetic order, or give one to a crystal that really has none."], "caution": "Some of these results are doubtful; see the notes after them.", "values": {"sites": {"Sr": {"Vzz_1e21_V_per_m2": 7.79, "asymmetry": 0.62, "isotope": "87Sr", "quadrupole_coupling_size_MHz": 57.4, "highest_NQR_line_MHz": 9.27}, "Cu": {"Vzz_1e21_V_per_m2": -13.2, "asymmetry": 0.13, "Vzz_axis": "at 86° to its shortest bond (to O)", "isotope": "63Cu", "quadrupole_coupling_size_MHz": 70.3, "highest_NQR_line_MHz": 35.2}, "W": {"Vzz_1e21_V_per_m2": 17.7, "asymmetry": 0.86}, "O1": {"Vzz_1e21_V_per_m2": -6.06, "asymmetry": 0.67, "isotope": "17O", "quadrupole_coupling_size_MHz": 3.75, "highest_NQR_line_MHz": 1.05}, "O2": {"Vzz_1e21_V_per_m2": -1.7, "asymmetry": 0.49, "isotope": "17O", "quadrupole_coupling_size_MHz": 1.05, "highest_NQR_line_MHz": 0.303}, "O3": {"Vzz_1e21_V_per_m2": 3.09, "asymmetry": 0.33, "isotope": "17O", "quadrupole_coupling_size_MHz": 1.91, "highest_NQR_line_MHz": 0.562}, "O4": {"Vzz_1e21_V_per_m2": 2.82, "asymmetry": 0.45, "isotope": "17O", "quadrupole_coupling_size_MHz": 1.75, "highest_NQR_line_MHz": 0.506}}}, "structure": {"cell": {"a": 4.865, "b": 5.901, "c": 6.516, "alpha": 71.41, "beta": 90.37, "gamma": 68.4}, "sites": [["Sr", "1a", 0, 0, 0], ["Cu", "1f", 0.5, 0, 0.5], ["W", "2i", 0.249, 0.5253, 0.6591], ["O", "2i", 0.1599, 0.3001, 0.4843], ["O", "2i", 0.2107, 0.3313, 0.9146], ["O", "2i", 0.2947, 0.7914, 0.7151], ["O", "2i", 0.3575, 0.6968, 0.3372]], "relaxed_in": "r²SCAN+U (U = 3 eV on Cu and 3 eV on W)", "starting_structure": "a calculated one from the Alexandria database"}, "ground_state": {"method": "r²SCAN+U", "program": "dft", "energy_above_hull_meV_per_atom": 46, "magnetic_order": "antiferromagnetic"}, "notes_on_the_results": {"notes": ["By Löwdin's projections, Cu's d orbitals hold 9.25 electrons, and dxy + dx²−y² − (dxz + dyz)/2 − dz² is −0.66, with z along the axis of Vzz. These counts move charge from anions to cations, so they compare only between sites with like neighbours, and to about 0.03 electron. A positive imbalance makes Vzz more positive, but uneven p orbitals, which aren't counted, often outweigh it.", "Where the asymmetry is near 1, Vzz's sign and axis say little.", "The remaining notes are on the crystal's structure and ground state.", "The electrons with a U may settle in several states, and this is the lowest that a search found in this cell."]}, "run_times": {"this_property": ["r²SCAN+U single point with electric field gradients (24 atoms, 120 k-points, spin-polarised): 49 s on 16 vCPUs (AMD EPYC).", "r²SCAN+U single point (24 atoms, 120 k-points, spin-polarised): 71 s on 16 vCPUs (AMD EPYC).", "Together these used 32 vCPU-minutes."]}}